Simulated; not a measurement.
{"series": "Zr on Ga in β-Ga₂O₃", "what_changes": "the dopant's concentration, and with it the shape of its ordered array", "about": "These values are gathered from the members' own records, and the series may have further members that aren't given here. A pair of members is compared in the methods that have both. The methods disagree on it if two put it in opposite orders, each by more than any stated margin, and it's otherwise too close to tell if one is within that margin. Signs are counted likewise. A percentage is null where the mean size is within the margin. Agreement between methods doesn't show that they're right.", "quantities": [{"quantity": "free electrons for each dopant, with holes negative", "methods_and_checks": ["Plane-wave PAW calculations in VASP 6.6.1 (our patched build) of ordered supercells with the undoped lattice, on r²SCAN's structures (with rVV10 in a layered host), with no spin–orbit coupling. Our own script unfolds their bands onto the host's."], "members": [{"member": "1.67% of the Ga sites (6.3×10²⁰ cm⁻³)", "note": "It takes the site Ga 4i, beside 6 O.", "r²SCAN": 1.0, "TASK": 1.0, "LAK": 1.0}, {"member": "2.5% of the Ga sites (9.5×10²⁰ cm⁻³)", "note": "It takes the site Ga 4i, beside 6 O.", "HSE06": 1.0, "r²SCAN": 1.0, "TASK": 1.0, "LAK": 1.0}, {"member": "4.17% of the Ga sites (1.6×10²¹ cm⁻³)", "note": "It takes the site Ga 4i, beside 6 O.", "HSE06": 1.0, "r²SCAN": 1.0, "TASK": 1.0, "LAK": 1.0}, {"member": "8.33% of the Ga sites (3.2×10²¹ cm⁻³)", "note": "It takes the site Ga 4i, beside 6 O. In TASK its own states pin the Fermi level, so its carriers are a rough estimate, which is very sensitive to its bonds and the k-mesh. In HSE06, r²SCAN, TASK and LAK its effect on the Fermi level is uncertain. In r²SCAN and LAK it mixes so much with the band that its mass is rough.", "HSE06": 1.0, "r²SCAN": 1.0, "TASK": 0.81, "LAK": 1.0}], "agreement": {"margin": 0.15, "all methods": {"on_each_member's_sign": {"agree": 4, "disagree": 0}, "on_each_pair's_order": {"agree": 0, "disagree": 0, "too_close_to_tell": 6}}, "TASK against r²SCAN": {"on_each_member's_sign": {"agree": 4, "disagree": 0}, "on_each_pair's_order": {"agree": 0, "disagree": 0, "too_close_to_tell": 6}, "mean_difference": -0.0475, "mean_absolute_difference_as_percent_of_the_mean_size": 4.7, "mean_absolute_difference_in_changes_between_members_as_percent_of_their_mean_size": null}, "LAK against r²SCAN": {"on_each_member's_sign": {"agree": 4, "disagree": 0}, "on_each_pair's_order": {"agree": 0, "disagree": 0, "too_close_to_tell": 6}, "mean_difference": 0.0, "mean_absolute_difference_as_percent_of_the_mean_size": 0.0, "mean_absolute_difference_in_changes_between_members_as_percent_of_their_mean_size": null}, "HSE06 against r²SCAN": {"on_each_member's_sign": {"agree": 3, "disagree": 0}, "on_each_pair's_order": {"agree": 0, "disagree": 0, "too_close_to_tell": 3}, "mean_difference": 0.0, "mean_absolute_difference_as_percent_of_the_mean_size": 0.0, "mean_absolute_difference_in_changes_between_members_as_percent_of_their_mean_size": null}}}, {"quantity": "the change in the gap between the host's band edges, at the undoped lattice, in eV", "methods_and_checks": ["Plane-wave PAW calculations in VASP 6.6.1 (our patched build) of ordered supercells with the undoped lattice, on r²SCAN's structures (with rVV10 in a layered host), with no spin–orbit coupling. Our own script unfolds their bands onto the host's. None of these functionals has the carriers' dynamical screening, which narrows a real doped crystal's gap, and only the hybrid has part of their exchange. The gap's narrowing by carriers missed our check: for Si in β-Ga₂O₃ and Zn in GaAs, HSE06 gave only about 12% of that inferred from measurements, and the meta-GGAs about 5%. For 11 isovalent dopants in tetrahedral hosts and In₂O₃, HSE06's change of gap, with the lattice free, always had the measured sign, and a median error of 0.02 eV, or 18% (15 to 34% in the meta-GGAs). It missed our check on the differences between one host's dopants. The array's shape matters. For 147 dopants in two shapes of cell, scaled to one concentration, r²SCAN's change of gap differed by a median of 0.012 eV (28% of it), and for one in ten by over 0.04 eV, or more than its own size. The edges are the host's own, at a point 0.70 Å⁻¹ from Γ and at Γ, and each is the mean of any states that the dopant splits, at one k-point of the cell. Its own states, a split-off one or another valley may lie further into the gap."], "members": [{"member": "1.67% of the Ga sites (6.3×10²⁰ cm⁻³)", "note": "It takes the site Ga 4i, beside 6 O.", "r²SCAN": 0.052, "TASK": 0.036, "LAK": 0.056}, {"member": "2.5% of the Ga sites (9.5×10²⁰ cm⁻³)", "note": "It takes the site Ga 4i, beside 6 O.", "HSE06": -0.019, "r²SCAN": 0.08, "TASK": 0.056, "LAK": 0.085}, {"member": "4.17% of the Ga sites (1.6×10²¹ cm⁻³)", "note": "It takes the site Ga 4i, beside 6 O.", "HSE06": -0.023, "r²SCAN": 0.132, "TASK": 0.094, "LAK": 0.141}, {"member": "8.33% of the Ga sites (3.2×10²¹ cm⁻³)", "note": "It takes the site Ga 4i, beside 6 O. In TASK its own states pin the Fermi level, so its carriers are a rough estimate, which is very sensitive to its bonds and the k-mesh. In HSE06, r²SCAN, TASK and LAK its effect on the Fermi level is uncertain. In r²SCAN and LAK it mixes so much with the band that its mass is rough.", "HSE06": 0.011, "r²SCAN": 0.269, "TASK": 0.206, "LAK": 0.287}], "agreement": {"margin": 0.01, "all methods": {"on_each_member's_sign": {"agree": 2, "disagree": 2}, "on_each_pair's_order": {"agree": 5, "disagree": 0, "too_close_to_tell": 1}}, "TASK against r²SCAN": {"on_each_member's_sign": {"agree": 4, "disagree": 0}, "on_each_pair's_order": {"agree": 6, "disagree": 0}, "mean_difference": -0.0353, "mean_absolute_difference_as_percent_of_the_mean_size": 26.5, "mean_absolute_difference_in_changes_between_members_as_percent_of_their_mean_size": 22.0}, "LAK against r²SCAN": {"on_each_member's_sign": {"agree": 4, "disagree": 0}, "on_each_pair's_order": {"agree": 6, "disagree": 0}, "mean_difference": 0.009, "mean_absolute_difference_as_percent_of_the_mean_size": 6.8, "mean_absolute_difference_in_changes_between_members_as_percent_of_their_mean_size": 6.5}, "HSE06 against r²SCAN": {"on_each_member's_sign": {"agree": 1, "disagree": 2}, "on_each_pair's_order": {"agree": 2, "disagree": 0, "too_close_to_tell": 1}, "mean_difference": -0.171, "mean_absolute_difference_as_percent_of_the_mean_size": 106.4, "mean_absolute_difference_in_changes_between_members_as_percent_of_their_mean_size": 84.1}}}, {"quantity": "the change in the gap once the lattice is free, in eV", "methods_and_checks": ["Plane-wave PAW calculations in VASP 6.6.1 (our patched build) of ordered supercells with the undoped lattice, on r²SCAN's structures (with rVV10 in a layered host), with no spin–orbit coupling. Our own script unfolds their bands onto the host's. None of these functionals has the carriers' dynamical screening, which narrows a real doped crystal's gap, and only the hybrid has part of their exchange. The gap's narrowing by carriers missed our check: for Si in β-Ga₂O₃ and Zn in GaAs, HSE06 gave only about 12% of that inferred from measurements, and the meta-GGAs about 5%. For 11 isovalent dopants in tetrahedral hosts and In₂O₃, HSE06's change of gap, with the lattice free, always had the measured sign, and a median error of 0.02 eV, or 18% (15 to 34% in the meta-GGAs). It missed our check on the differences between one host's dopants. The array's shape matters. For 147 dopants in two shapes of cell, scaled to one concentration, r²SCAN's change of gap differed by a median of 0.012 eV (28% of it), and for one in ten by over 0.04 eV, or more than its own size. The edges are the host's own, at a point 0.70 Å⁻¹ from Γ and at Γ, and each is the mean of any states that the dopant splits, at one k-point of the cell. Its own states, a split-off one or another valley may lie further into the gap. To that is added the undoped host's change of gap, in r²SCAN, under the strain that would free the doped cell."], "members": [{"member": "1.67% of the Ga sites (6.3×10²⁰ cm⁻³)", "note": "It takes the site Ga 4i, beside 6 O.", "r²SCAN": -0.023, "TASK": -0.04, "LAK": -0.019}, {"member": "2.5% of the Ga sites (9.5×10²⁰ cm⁻³)", "note": "It takes the site Ga 4i, beside 6 O.", "HSE06": -0.131, "r²SCAN": -0.032, "TASK": -0.056, "LAK": -0.027}, {"member": "4.17% of the Ga sites (1.6×10²¹ cm⁻³)", "note": "It takes the site Ga 4i, beside 6 O.", "HSE06": -0.209, "r²SCAN": -0.054, "TASK": -0.091, "LAK": -0.045}, {"member": "8.33% of the Ga sites (3.2×10²¹ cm⁻³)", "note": "It takes the site Ga 4i, beside 6 O. In TASK its own states pin the Fermi level, so its carriers are a rough estimate, which is very sensitive to its bonds and the k-mesh. In HSE06, r²SCAN, TASK and LAK its effect on the Fermi level is uncertain. In r²SCAN and LAK it mixes so much with the band that its mass is rough.", "HSE06": -0.341, "r²SCAN": -0.084, "TASK": -0.146, "LAK": -0.065}], "agreement": {"margin": 0.01, "all methods": {"on_each_member's_sign": {"agree": 4, "disagree": 0}, "on_each_pair's_order": {"agree": 5, "disagree": 0, "too_close_to_tell": 1}}, "TASK against r²SCAN": {"on_each_member's_sign": {"agree": 4, "disagree": 0}, "on_each_pair's_order": {"agree": 5, "disagree": 0, "too_close_to_tell": 1}, "mean_difference": -0.035, "mean_absolute_difference_as_percent_of_the_mean_size": 72.5, "mean_absolute_difference_in_changes_between_members_as_percent_of_their_mean_size": 72.2}, "LAK against r²SCAN": {"on_each_member's_sign": {"agree": 4, "disagree": 0}, "on_each_pair's_order": {"agree": 5, "disagree": 0, "too_close_to_tell": 1}, "mean_difference": 0.00925, "mean_absolute_difference_as_percent_of_the_mean_size": 19.2, "mean_absolute_difference_in_changes_between_members_as_percent_of_their_mean_size": 23.9}, "HSE06 against r²SCAN": {"on_each_member's_sign": {"agree": 3, "disagree": 0}, "on_each_pair's_order": {"agree": 3, "disagree": 0}, "mean_difference": -0.17, "mean_absolute_difference_as_percent_of_the_mean_size": 300.6, "mean_absolute_difference_in_changes_between_members_as_percent_of_their_mean_size": 303.8}}}, {"quantity": "the Fermi level's depth into the conduction band, in eV", "methods_and_checks": ["Plane-wave PAW calculations in VASP 6.6.1 (our patched build) of ordered supercells with the undoped lattice, on r²SCAN's structures (with rVV10 in a layered host), with no spin–orbit coupling. Our own script unfolds their bands onto the host's. The rise of the absorption edge, or of the Fermi level over the valence edge, missed our check: for 10 donors in oxides and GaN, HSE06's was always above the measured one, by a median of 0.24 eV, or 82%, and the meta-GGAs' by 0.23 to 0.29 eV. It had the right order in 39 of the 41 pairs of one lab's samples that differ by over 0.05 eV. Between two shapes of cell, for 120 donors and acceptors in r²SCAN, the dopant's effect on the Fermi level differed by a median of 0.006 eV (2% of its depth), and for one in ten by over 0.04 eV (9%). Its effect on the mass differed by under 4% of the mass for nine in ten."], "members": [{"member": "1.67% of the Ga sites (6.3×10²⁰ cm⁻³)", "note": "It takes the site Ga 4i, beside 6 O.", "r²SCAN": 0.822, "TASK": 0.762, "LAK": 0.804}, {"member": "2.5% of the Ga sites (9.5×10²⁰ cm⁻³)", "note": "It takes the site Ga 4i, beside 6 O.", "HSE06": 1.041, "r²SCAN": 1.013, "TASK": 0.944, "LAK": 0.992}, {"member": "4.17% of the Ga sites (1.6×10²¹ cm⁻³)", "note": "It takes the site Ga 4i, beside 6 O.", "HSE06": 1.385, "r²SCAN": 1.311, "TASK": 1.239, "LAK": 1.293}, {"member": "8.33% of the Ga sites (3.2×10²¹ cm⁻³)", "note": "It takes the site Ga 4i, beside 6 O. In TASK its own states pin the Fermi level, so its carriers are a rough estimate, which is very sensitive to its bonds and the k-mesh. In HSE06, r²SCAN, TASK and LAK its effect on the Fermi level is uncertain. In r²SCAN and LAK it mixes so much with the band that its mass is rough.", "HSE06": 1.819, "r²SCAN": 1.681, "TASK": 1.636, "LAK": 1.642}], "agreement": {"margin": 0.03, "all methods": {"on_each_member's_sign": {"agree": 4, "disagree": 0}, "on_each_pair's_order": {"agree": 6, "disagree": 0}}, "TASK against r²SCAN": {"on_each_member's_sign": {"agree": 4, "disagree": 0}, "on_each_pair's_order": {"agree": 6, "disagree": 0}, "mean_difference": -0.0615, "mean_absolute_difference_as_percent_of_the_mean_size": 5.1, "mean_absolute_difference_in_changes_between_members_as_percent_of_their_mean_size": 3.1}, "LAK against r²SCAN": {"on_each_member's_sign": {"agree": 4, "disagree": 0}, "on_each_pair's_order": {"agree": 6, "disagree": 0}, "mean_difference": -0.024, "mean_absolute_difference_as_percent_of_the_mean_size": 2.0, "mean_absolute_difference_in_changes_between_members_as_percent_of_their_mean_size": 2.3}, "HSE06 against r²SCAN": {"on_each_member's_sign": {"agree": 3, "disagree": 0}, "on_each_pair's_order": {"agree": 3, "disagree": 0}, "mean_difference": 0.08, "mean_absolute_difference_as_percent_of_the_mean_size": 6.0, "mean_absolute_difference_in_changes_between_members_as_percent_of_their_mean_size": 16.5}}}, {"quantity": "the electrons' optical mass, in free electron masses", "methods_and_checks": ["Plane-wave PAW calculations in VASP 6.6.1 (our patched build) of ordered supercells with the undoped lattice, on r²SCAN's structures (with rVV10 in a layered host), with no spin–orbit coupling. Our own script unfolds their bands onto the host's. The masses missed our check against measured plasma energies: for 10 pairs of host and dopant, HSE06's median error was 32%, and the meta-GGAs' 19 to 34%. In HSE06, Mo in In₂O₃ got no mass, and counts as a miss. P in Ge was within 1%, Sn in In₂O₃ about 10% too light, C in GaAs 45% too heavy, and Nb in SrTiO₃ 65% too light. Two labs' masses for Al in ZnO themselves differ by a factor of 1.8. Between two shapes of cell, for 120 donors and acceptors in r²SCAN, the dopant's effect on the Fermi level differed by a median of 0.006 eV (2% of its depth), and for one in ten by over 0.04 eV (9%). Its effect on the mass differed by under 4% of the mass for nine in ten."], "members": [{"member": "1.67% of the Ga sites (6.3×10²⁰ cm⁻³)", "note": "It takes the site Ga 4i, beside 6 O.", "r²SCAN": 0.395, "TASK": 0.411, "LAK": 0.399}, {"member": "2.5% of the Ga sites (9.5×10²⁰ cm⁻³)", "note": "It takes the site Ga 4i, beside 6 O.", "HSE06": 0.413, "r²SCAN": 0.436, "TASK": 0.454, "LAK": 0.44}, {"member": "4.17% of the Ga sites (1.6×10²¹ cm⁻³)", "note": "It takes the site Ga 4i, beside 6 O.", "HSE06": 0.456, "r²SCAN": 0.491, "TASK": 0.501, "LAK": 0.491}, {"member": "8.33% of the Ga sites (3.2×10²¹ cm⁻³)", "note": "It takes the site Ga 4i, beside 6 O. In TASK its own states pin the Fermi level, so its carriers are a rough estimate, which is very sensitive to its bonds and the k-mesh. In HSE06, r²SCAN, TASK and LAK its effect on the Fermi level is uncertain. In r²SCAN and LAK it mixes so much with the band that its mass is rough.", "HSE06": 0.637, "r²SCAN": 0.745, "LAK": 0.816}], "agreement": {"margin": 0.05, "all methods": {"on_each_member's_sign": {"agree": 4, "disagree": 0}, "on_each_pair's_order": {"agree": 4, "disagree": 0, "too_close_to_tell": 2}}, "LAK against r²SCAN": {"on_each_member's_sign": {"agree": 4, "disagree": 0}, "on_each_pair's_order": {"agree": 5, "disagree": 0, "too_close_to_tell": 1}, "mean_difference": 0.0197, "mean_absolute_difference_as_percent_of_the_mean_size": 3.8, "mean_absolute_difference_in_changes_between_members_as_percent_of_their_mean_size": 19.3}, "TASK against r²SCAN": {"on_each_member's_sign": {"agree": 3, "disagree": 0}, "on_each_pair's_order": {"agree": 1, "disagree": 0, "too_close_to_tell": 2}, "mean_difference": 0.0147, "mean_absolute_difference_as_percent_of_the_mean_size": 3.3, "mean_absolute_difference_in_changes_between_members_as_percent_of_their_mean_size": 8.3}, "HSE06 against r²SCAN": {"on_each_member's_sign": {"agree": 3, "disagree": 0}, "on_each_pair's_order": {"agree": 2, "disagree": 0, "too_close_to_tell": 1}, "mean_difference": -0.0553, "mean_absolute_difference_as_percent_of_the_mean_size": 9.9, "mean_absolute_difference_in_changes_between_members_as_percent_of_their_mean_size": 27.5}}}, {"quantity": "the electrons' optical mass over that of the undoped host's rigid bands with as many, less one, in %", "methods_and_checks": ["Plane-wave PAW calculations in VASP 6.6.1 (our patched build) of ordered supercells with the undoped lattice, on r²SCAN's structures (with rVV10 in a layered host), with no spin–orbit coupling. Our own script unfolds their bands onto the host's. Between two shapes of cell, for 120 donors and acceptors in r²SCAN, the dopant's effect on the Fermi level differed by a median of 0.006 eV (2% of its depth), and for one in ten by over 0.04 eV (9%). Its effect on the mass differed by under 4% of the mass for nine in ten."], "members": [{"member": "1.67% of the Ga sites (6.3×10²⁰ cm⁻³)", "note": "It takes the site Ga 4i, beside 6 O.", "r²SCAN": 1.0, "TASK": 1.0, "LAK": 2.0}, {"member": "2.5% of the Ga sites (9.5×10²⁰ cm⁻³)", "note": "It takes the site Ga 4i, beside 6 O.", "HSE06": 0.0, "r²SCAN": 3.0, "TASK": 4.0, "LAK": 3.0}, {"member": "4.17% of the Ga sites (1.6×10²¹ cm⁻³)", "note": "It takes the site Ga 4i, beside 6 O.", "HSE06": -2.0, "r²SCAN": 1.0, "TASK": 2.0, "LAK": 2.0}, {"member": "8.33% of the Ga sites (3.2×10²¹ cm⁻³)", "note": "It takes the site Ga 4i, beside 6 O. In TASK its own states pin the Fermi level, so its carriers are a rough estimate, which is very sensitive to its bonds and the k-mesh. In HSE06, r²SCAN, TASK and LAK its effect on the Fermi level is uncertain. In r²SCAN and LAK it mixes so much with the band that its mass is rough.", "HSE06": 13.0, "r²SCAN": 26.0, "LAK": 39.0}], "agreement": {"margin": 8.0, "all methods": {"on_each_member's_sign": {"agree": 1, "disagree": 0, "too_close_to_tell": 3}, "on_each_pair's_order": {"agree": 3, "disagree": 0, "too_close_to_tell": 3}}, "LAK against r²SCAN": {"on_each_member's_sign": {"agree": 1, "disagree": 0, "too_close_to_tell": 3}, "on_each_pair's_order": {"agree": 3, "disagree": 0, "too_close_to_tell": 3}, "mean_difference": 3.75, "mean_absolute_difference_as_percent_of_the_mean_size": null, "mean_absolute_difference_in_changes_between_members_as_percent_of_their_mean_size": 50.6}, "TASK against r²SCAN": {"on_each_member's_sign": {"agree": 0, "disagree": 0, "too_close_to_tell": 3}, "on_each_pair's_order": {"agree": 0, "disagree": 0, "too_close_to_tell": 3}, "mean_difference": 0.667, "mean_absolute_difference_as_percent_of_the_mean_size": null, "mean_absolute_difference_in_changes_between_members_as_percent_of_their_mean_size": null}, "HSE06 against r²SCAN": {"on_each_member's_sign": {"agree": 1, "disagree": 0, "too_close_to_tell": 2}, "on_each_pair's_order": {"agree": 2, "disagree": 0, "too_close_to_tell": 1}, "mean_difference": -6.33, "mean_absolute_difference_as_percent_of_the_mean_size": 63.3, "mean_absolute_difference_in_changes_between_members_as_percent_of_their_mean_size": 40.0}}}, {"quantity": "the rise of the vertical absorption edge with electrons, at the undoped lattice, in eV", "methods_and_checks": ["Plane-wave PAW calculations in VASP 6.6.1 (our patched build) of ordered supercells with the undoped lattice, on r²SCAN's structures (with rVV10 in a layered host), with no spin–orbit coupling. Our own script unfolds their bands onto the host's. None of these functionals has the carriers' dynamical screening, which narrows a real doped crystal's gap, and only the hybrid has part of their exchange. The rise of the absorption edge, or of the Fermi level over the valence edge, missed our check: for 10 donors in oxides and GaN, HSE06's was always above the measured one, by a median of 0.24 eV, or 82%, and the meta-GGAs' by 0.23 to 0.29 eV. It had the right order in 39 of the 41 pairs of one lab's samples that differ by over 0.05 eV."], "members": [{"member": "1.67% of the Ga sites (6.3×10²⁰ cm⁻³)", "note": "It takes the site Ga 4i, beside 6 O.", "r²SCAN": 0.876, "TASK": 0.8, "LAK": 0.861}, {"member": "2.5% of the Ga sites (9.5×10²⁰ cm⁻³)", "note": "It takes the site Ga 4i, beside 6 O.", "HSE06": 1.031, "r²SCAN": 1.095, "TASK": 1.003, "LAK": 1.079}, {"member": "4.17% of the Ga sites (1.6×10²¹ cm⁻³)", "note": "It takes the site Ga 4i, beside 6 O.", "HSE06": 1.376, "r²SCAN": 1.448, "TASK": 1.339, "LAK": 1.437}, {"member": "8.33% of the Ga sites (3.2×10²¹ cm⁻³)", "note": "It takes the site Ga 4i, beside 6 O. In TASK its own states pin the Fermi level, so its carriers are a rough estimate, which is very sensitive to its bonds and the k-mesh. In HSE06, r²SCAN, TASK and LAK its effect on the Fermi level is uncertain. In r²SCAN and LAK it mixes so much with the band that its mass is rough.", "HSE06": 1.852, "r²SCAN": 1.961, "TASK": 1.853, "LAK": 1.938}], "agreement": {"margin": 0.03, "all methods": {"on_each_member's_sign": {"agree": 4, "disagree": 0}, "on_each_pair's_order": {"agree": 6, "disagree": 0}}, "TASK against r²SCAN": {"on_each_member's_sign": {"agree": 4, "disagree": 0}, "on_each_pair's_order": {"agree": 6, "disagree": 0}, "mean_difference": -0.0963, "mean_absolute_difference_as_percent_of_the_mean_size": 7.2, "mean_absolute_difference_in_changes_between_members_as_percent_of_their_mean_size": 3.2}, "LAK against r²SCAN": {"on_each_member's_sign": {"agree": 4, "disagree": 0}, "on_each_pair's_order": {"agree": 6, "disagree": 0}, "mean_difference": -0.0163, "mean_absolute_difference_as_percent_of_the_mean_size": 1.2, "mean_absolute_difference_in_changes_between_members_as_percent_of_their_mean_size": 1.0}, "HSE06 against r²SCAN": {"on_each_member's_sign": {"agree": 3, "disagree": 0}, "on_each_pair's_order": {"agree": 3, "disagree": 0}, "mean_difference": -0.0817, "mean_absolute_difference_as_percent_of_the_mean_size": 5.4, "mean_absolute_difference_in_changes_between_members_as_percent_of_their_mean_size": 5.2}}}, {"quantity": "the lattice's mean linear strain over the dopants' density, in Å³", "methods_and_checks": ["r²SCAN in VASP 6.6.1 (our patched build): the stress of an ordered supercell, relaxed at the undoped lattice, over the host's stiffness. Against measured lattices, for 17 dopants in Si, Ge, diamond, GaAs, GaSb and two oxides, the median error in the strain over the dopants' density was 0.25 Å³, or 9%, with every sign right, which passed our check. In those oxides, Nb's in SrTiO₃ was 1% too large, and Sn's in In₂O₃ 37% too small. It has no layered host."], "members": [{"member": "1.67% of the Ga sites (6.3×10²⁰ cm⁻³)", "note": "It takes the site Ga 4i, beside 6 O.", "r²SCAN": 4.98}, {"member": "2.5% of the Ga sites (9.5×10²⁰ cm⁻³)", "note": "It takes the site Ga 4i, beside 6 O.", "r²SCAN": 4.92}, {"member": "4.17% of the Ga sites (1.6×10²¹ cm⁻³)", "note": "It takes the site Ga 4i, beside 6 O.", "r²SCAN": 4.89}, {"member": "8.33% of the Ga sites (3.2×10²¹ cm⁻³)", "note": "It takes the site Ga 4i, beside 6 O. In TASK its own states pin the Fermi level, so its carriers are a rough estimate, which is very sensitive to its bonds and the k-mesh. In HSE06, r²SCAN, TASK and LAK its effect on the Fermi level is uncertain. In r²SCAN and LAK it mixes so much with the band that its mass is rough.", "r²SCAN": 4.66}]}]}